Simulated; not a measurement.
{"formula": "LuNiBC", "space_group": "P4/nmm", "property": "relaxed structure and formation energy", "method": {"name": "r²SCAN", "program": "dft", "known_error": "On alloys and other crystals with few anions or none in our tests, it missed measured formation enthalpies by 0.05 eV per atom and volumes by 1.5% on average."}, "notes": ["A learned potential took the relaxation's first steps, and DFT finished it. No distortion of lower symmetry was looked for, except any that an order of spins or orbitals brings, so the crystal may be unstable against one.", "The hull is built from a list of measured and predicted phases of these elements, in the same method. Most of those were relaxed by a learned potential and then loosely by DFT, which in a few left the potential's cell as it was.", "In our tests the cohesive energies of 22 transition metals missed by 0.4 eV per atom on average, and a compound carries its elements' errors in proportion.", "The states at the Fermi level are averaged over about 0.1 eV.", "Our list of phases has no other structure of this formula, so none was compared."], "structure": {"origin_choice": 2, "cell": {"a": 3.476, "c": 7.516}, "sites": [["Lu", "2c", 0.25, 0.25, 0.3394], ["Ni", "2a", 0.75, 0.25, 0], ["B", "2c", 0.25, 0.25, 0.8495], ["C", "2c", 0.25, 0.25, 0.6511]], "relaxed_in": "r²SCAN", "before_relaxation": {"source": "a calculated one from the Materials Project", "space_group": "P4/nmm", "origin_choice": 2, "cell": {"a": 3.499, "c": 7.541}, "sites": [["Lu", "2c", 0.25, 0.25, 0.3386], ["Ni", "2a", 0.75, 0.25, 0], ["B", "2c", 0.25, 0.25, 0.8487], ["C", "2c", 0.25, 0.25, 0.6507]]}}, "values": {"formation_energy_eV_per_atom": -0.641, "energy_above_hull_meV_per_atom": 0, "cohesive_energy_eV_per_atom": 6.34, "band_gap_eV": 0.0, "states_at_fermi_level_per_eV_per_atom": 0.16, "unenhanced_sommerfeld_coefficient_mJ_per_K2_per_mol_of_atoms": 0.39, "density_g_per_cm3": 9.38, "volume_Å3_per_atom": 11.35, "magnetic_order": "none", "dimensions_of_bonding": 3, "is_polar": false, "nearest_neighbours_Å": {"B–C": 1.49, "Ni–B": 2.07, "Lu–C": 2.34}, "neighbours": {"Lu": "5 C (1 at 2.34 and 4 at 2.46 Å), 4 B at 2.84 Å, 4 Ni at 3.09 Å and 8 Lu (4 at 3.44 and 4 at 3.48 Å)", "Ni": "4 B at 2.07 Å, 4 Ni at 2.46 Å and 4 Lu at 3.09 Å [NiB₄ tetrahedron, angles 107 to 114°]", "B": "1 C at 1.49 Å and 4 Ni at 2.07 Å", "C": "1 B at 1.49 Å and 5 Lu (1 at 2.34 and 4 at 2.46 Å)"}, "lowest_mixture_of_other_formulas": [{"formula": "LuNi2B2C", "space_group": "I4/mmm", "share_of_atoms": 0.457, "formation_energy_eV_per_atom": -0.552, "structure_is_from": "the Materials Project"}, {"formula": "Lu7Ni2B4C7", "space_group": "I4/mmm", "share_of_atoms": 0.435, "formation_energy_eV_per_atom": -0.645, "structure_is_from": "our own calculations"}, {"formula": "LuNi4B", "space_group": "P6/mmm", "share_of_atoms": 0.065, "formation_energy_eV_per_atom": -0.483, "structure_is_from": "the Materials Project"}, {"formula": "LuNiC2", "space_group": "Amm2", "share_of_atoms": 0.043, "formation_energy_eV_per_atom": -0.414, "structure_is_from": "the Materials Project"}], "energy_above_that_mixture_meV_per_atom": -59}, "measured": ["Measured: band gap 0 eV (a metal, no gap)."], "notes_on_the_results": {"notes": ["The formation energy is relative to hcp Lu (ferromagnetic in r²SCAN, unlike the real metal; the moments lower it by about 25 meV per atom), ferromagnetic fcc Ni, α-rhombohedral B and graphite.", "The relaxed crystal is itself among the listed phases, one from the Materials Project, and the Materials Project or the COD lists a sample in its space group.", "No lower state came from starting with parallel spins.", "Its electrons could fill whole bands, but these overlap the next by at least 1.18 eV."]}, "run_times": {"relaxation_and_ground_state": ["r²SCAN single point, 5 runs (8 atoms): from 8 s (384 k-points, light settings) to 48 s (384 k-points, spin-polarised, light settings) on 4 vCPUs, summing to 93 s.", "r²SCAN relaxation (8 atoms, 432 k-points, 6 steps): 45 s on 4 vCPUs (AMD EPYC).", "r²SCAN single point with band energies (8 atoms, 486 k-points, bands at 234 k-points): 18 s on 4 vCPUs (AMD EPYC).", "Together these used 10 vCPU-minutes."]}}